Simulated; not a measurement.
{"formula": "SiC", "space_group": "P6_3mc", "property": "lattice thermal conductivity", "of": {"temperature_K": 600}, "method": {"name": "the phonons' Boltzmann equation with three-phonon, four-phonon and isotope scattering, and wave-like tunnelling between branches, on forces from r²SCAN", "program": "Our DFT code, phono3py 4.13 and FourPhonon 1.3, with our own scripts for the force constants", "known_error": "In our test of r²SCAN near 300 K on 44 crystals that are bonded in three dimensions, it lay typically 13% above single crystals' measured values and 50% above polycrystals', and one in ten was off by a factor of 2."}, "notes": ["The conductivity is a mean over directions, for the perfect lattice as it is at 0 K, whether or not that survives to this temperature.", "The force constants were fitted to the forces in 108 randomly displaced supercells, with Born charges found by perturbation theory in our DFT code with r²SCAN.", "The strongest bonds set the cubic forces' share, which says little of a loosely held atom.", "The carriers' medians are weighted by the heat that each mode carries, and that of the free path needn't be the product of the other two. These medians follow whichever modes still carry the heat, so more scattering can raise them.", "Branches are counted from the lowest at each wavevector.", "The phonons' mesh has 3,971 wavevectors, and a listed mode's share of the heat is that of all its equivalent wavevectors together. The modes nearest Γ also stand for the longer waves that the mesh misses, so their shares, and those of the lowest frequencies, depend on the mesh.", "The grains' walls are taken to scatter every phonon.", "Wavevectors q are in the reciprocal axes of the conventional cell.", "The remaining notes are on the crystal's structure and ground state.", "The gap in r²SCAN is typically 20 to 30% too narrow, by our tests."], "caution": "The crystal's structure or ground state is in some doubt; see the notes after the results.", "values": {"conductivity_W_per_m_K": 170, "conductivity_by_axis_W_per_m_K": {"a": 180, "b": 180, "c": 150}, "isotopically_pure_conductivity_W_per_m_K": 180, "conductivity_in_100_nm_grains_W_per_m_K": 70, "lattice_thermal_diffusivity_mm2_per_s": 50, "isochoric_heat_capacity_MJ_per_m3_K": 3.33, "heat_carriers": {"median_free_path_nm": 150, "median_speed_km_per_s": 7.0, "median_lifetime_ps": 18, "percent_of_heat_capacity_that_carries_half_the_heat": 1.9}, "frequency_below_which_heat_is_carried_cm-1": {"50%": 201, "90%": 400}, "percent_of_heat_by_frequency_cm-1": {"0 to 50": 5, "50 to 100": 15, "100 to 150": 16, "150 to 200": 14, "200 to 250": 9, "250 to 300": 12, "300 to 350": 11, "350 to 400": 7, "400 to 450": 4, "450 to 500": 2, "over 500": 4}, "percent_of_heat_by_branch": {"1": 31, "2": 26, "3": 23, "4": 8, "5": 8, "6": 2, "7 to 12": 1}, "modes_that_carry_the_most_heat": [{"branch": 1, "at": "q = (1/19, 0, 1/11)", "equivalent_wavevectors": 12, "frequency_cm-1": 68, "speed_km_per_s": 7.6, "lifetime_ps": 230, "percent_of_heat": 3.7}, {"branch": 3, "at": "q = (1/19, 0, 0)", "equivalent_wavevectors": 6, "frequency_cm-1": 84, "speed_km_per_s": 13, "lifetime_ps": 120, "percent_of_heat": 3.1}, {"branch": 3, "at": "q = (1/19, 0, 1/11)", "equivalent_wavevectors": 12, "frequency_cm-1": 106, "speed_km_per_s": 12, "lifetime_ps": 80, "percent_of_heat": 3.1}, {"branch": 1, "at": "q = (1/19, 0, 0)", "equivalent_wavevectors": 6, "frequency_cm-1": 47, "speed_km_per_s": 7.1, "lifetime_ps": 320, "percent_of_heat": 2.7}, {"branch": 2, "at": "q = (1/19, 0, 0)", "equivalent_wavevectors": 6, "frequency_cm-1": 53, "speed_km_per_s": 7.9, "lifetime_ps": 240, "percent_of_heat": 2.5}, {"branch": 2, "at": "q = (1/19, 0, 1/11)", "equivalent_wavevectors": 12, "frequency_cm-1": 76, "speed_km_per_s": 8.5, "lifetime_ps": 96, "percent_of_heat": 2.0}, {"branch": 3, "at": "q = (1/19, 1/19, 1/11)", "equivalent_wavevectors": 12, "frequency_cm-1": 156, "speed_km_per_s": 12, "lifetime_ps": 46, "percent_of_heat": 1.4}, {"branch": 1, "at": "q = (2/19, 1/19, 1/11)", "equivalent_wavevectors": 24, "frequency_cm-1": 134, "speed_km_per_s": 7.0, "lifetime_ps": 62, "percent_of_heat": 1.3}], "heat_capacity_weighted_anharmonic_linewidth_percent_of_frequency": 0.35, "cubic_forces_at_classical_thermal_displacements_percent_of_harmonic": 15, "four_phonon_percent_of_heat_carrying_phonons_scattering": 3, "tunnelling_percent_of_conductivity": 0}, "structure": {"cell": {"a": 3.075, "c": 5.048}, "sites": [["Si", "2b", "1/3", "2/3", 0], ["C", "2b", "1/3", "2/3", 0.3758]], "relaxed_in": "r²SCAN", "starting_structure": "a measured one from the Crystallography Open Database"}, "ground_state": {"method": "r²SCAN", "program": "our DFT code", "energy_above_hull_meV_per_atom": 0, "magnetic_order": "none"}, "notes_on_the_results": {"notes": ["The conductivity would be 4% higher without four-phonon scattering, and 5% lower in the relaxation-time approximation.", "Our own correction for the longest sound waves, which phono3py's mesh samples poorly, gives 9% of the conductivity.", "A separate calculation of its harmonic spectrum, by frozen waves, found no imaginary mode at its own wavevectors.", "The remaining notes are on the crystal's structure and ground state.", "Another structure of this formula is level with the crystal within the error of its estimate. The estimate rests on a stored DFT result in VASP's r²SCAN, shifted by a fit to the scale of our DFT code's r²SCAN. Only the shift depends on a structure that a learned potential relaxed."]}, "run_times": {"this_property": ["Drawing of randomly displaced supercells: 1 s on 4 vCPUs (Intel Xeon).", "Our DFT code, r²SCAN single point, 108 runs: from 3 s (20 atoms, 18 k-points) to 27 s (32 atoms, 18 k-points) on 4 vCPUs, summing to 14 min.", "Our DFT code, r²SCAN single point, 3 runs: from 4 s (24 atoms, 18 k-points) to 12 s (28 atoms, 24 k-points) on 16 vCPUs, summing to 26 s.", "Our DFT code, r²SCAN single point (24 atoms, 18 k-points): 2 s on one H100 GPU.", "Our DFT code, r²SCAN DFPT permittivity and Born charges with their ground state (4 atoms, 320 k-points, 320-point k-mesh for the density and further k-points of its own for the field's response): 9 s on 4 vCPUs (AMD EPYC).", "phono3py and FourPhonon, phonon Boltzmann transport with three-phonon scattering and randomly sampled four-phonon processes, after a fit of force constants to given forces (4 atoms, 3,971 three-phonon q-points): 5.0 min on 16 vCPUs (AMD EPYC).", "Together these used 2.4 vCPU-hours and 2 s of an H100."]}}